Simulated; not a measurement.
{"formula": "Rb3NaNp3S8", "space_group": "R-3m", "property": "electric field gradients and quadrupole couplings", "method": {"name": "r²SCAN+rVV10", "program": "dft", "known_error": "In our tests on 74 crystals, none a known magnet or with a U, 83 quadrupole couplings lay typically 10% from the measured ones, but small ones can be far off, and in four salts with nearly degenerate d orbitals Fe's Mössbauer splittings were mostly 1.6 to 3 times too large."}, "notes": ["The gradients are for atoms at rest. Vzz is the tensor's principal value of largest size. A coupling is the size of eQVzz/h, for the isotope's tabulated quadrupole moment Q (Stone, IAEA, INDC(NDS)-0833, 2021). A site's number counts its element's sites in the structure's order.", "Spin–orbit coupling is left out, which can move the gradients at and beside Np. In our tests it moved some heavy elements' by next to nothing, and Bi's in Bi₂Se₃ by over half.", "The remaining notes are on the crystal's structure and ground state.", "A partly filled 5f shell has several states in r²SCAN, and a calculation can end in one that is up to 0.1 eV per atom above the lowest, with another gap and another ranking of the magnetic orders.", "The ground state's moments on neptunium are the spins alone, without the orbital moments that spin–orbit coupling brings. The real moments on neptunium, and their order, may be quite different, or they may vanish.", "r²SCAN puts the filled 5f levels of neptunium too high and the empty ones too low, so the real gap may be much wider than r²SCAN's.", "With spin–orbit coupling a gap in r²SCAN+rVV10 is usually too narrow, so it needn't be nearer the real one than the gap without.", "r²SCAN+rVV10 can choose the wrong magnetic order, or give one to a crystal that really has none."], "values": {"sites": {"Rb": {"Vzz_1e21_V_per_m2": -5.25, "asymmetry": 0.7, "isotope": "87Rb", "quadrupole_coupling_size_MHz": 16.9, "highest_NQR_line_MHz": 9.13}, "Na": {"Vzz_1e21_V_per_m2": 0.41, "asymmetry": 0.09, "Vzz_axis": "along c", "isotope": "23Na", "quadrupole_coupling_size_MHz": 1.04, "highest_NQR_line_MHz": 0.519}, "Np": {"Vzz_1e21_V_per_m2": null}, "S1": {"Vzz_1e21_V_per_m2": -0.62, "asymmetry": 0.25, "isotope": "33S", "quadrupole_coupling_size_MHz": 1.04, "highest_NQR_line_MHz": 0.527}, "S2": {"Vzz_1e21_V_per_m2": -1.52, "asymmetry": 0.11, "isotope": "33S", "quadrupole_coupling_size_MHz": 2.55, "highest_NQR_line_MHz": 1.28}}}, "structure": {"cell": {"a": 8.116, "c": 22.726}, "sites": [["Rb", "9d", 0.5, 0, 0.5], ["Na", "3a", 0, 0, 0], ["Np", "9e", 0.5, 0, 0], ["S", "6c", 0, 0, 0.2677], ["S", "18h", 0.1559, 0.8441, 0.6038]], "relaxed_in": "r²SCAN+rVV10", "starting_structure": "a calculated one from the Alexandria database"}, "ground_state": {"method": "r²SCAN+rVV10", "program": "dft", "energy_above_hull_meV_per_atom": 52, "magnetic_order": "antiferromagnetic"}, "notes_on_the_results": {"notes": ["In 10²¹ V/m², Vzz comes out as +23.7 (asymmetry 0.64) at Np. That isn't given as a value, since the f shell may be partly filled, and this calculation can't be relied on for which of its orbitals are filled.", "The gradients are those of the magnetic state, whose order, uneven filling of the orbitals or slight distortion can give a site a gradient or an asymmetry that the structure's symmetry forbids. Where it makes a site's atoms differ, the largest is given. Vzz runs from +19.6 to +23.7 at Np and from −1.52 to −1.37 at S2. An NQR line leaves out the hyperfine field of that order, which would split it."]}, "run_times": {"this_property": ["r²SCAN+rVV10 single point with electric field gradients (30 atoms, 48 k-points, spin-polarised): 12 min on 16 vCPUs (AMD EPYC)."]}}